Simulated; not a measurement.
{"formula": "GdAgS2", "space_group": "P4_12_12", "property": "band gap", "method": {"name": "HSE06, without phonons or spin–orbit coupling", "program": "dft", "known_error": "In our tests on 80 compounds of Cu or Ag, HSE06 missed the measured gap by 0.35 eV on average, and was usually too narrow."}, "notes": ["HSE06's band edges were sought on its k-mesh, at points where the ground state's bands lie at or near their edges, and where its own levels pointed to a narrower gap. So a place that symmetry doesn't fix is usually taken from those bands, and is only rough.", "HSE06 with spin–orbit coupling isn't set up here for magnets.", "Coordinates of k are in the reciprocal axes of the conventional cell.", "The remaining notes are on the crystal's structure and ground state.", "r²SCAN can choose the wrong magnetic order, or give one to a crystal that really has none."], "caution": "The crystal's structure or ground state is in some doubt; see the notes after the results.", "values": {"band_gap_eV": 2.72, "gap_type": "indirect", "valence_top_at": "near k = (0, 0, 0.33)", "conduction_bottom_at": "Γ", "least_direct_gap_eV": 2.78, "least_direct_gap_at": "Γ", "band_gap_with_spin_orbit_eV": null}, "structure": {"cell": {"a": 7.705, "c": 12.563}, "sites": [["Ag", "8b", 0.0188, 0.2614, 0.1891], ["Gd", "8b", 0.0012, 0.2502, 0.6275], ["S", "8b", 0.0227, 0.2275, 0.8489], ["S", "8b", 0.0287, 0.2782, 0.4065]], "relaxed_in": "r²SCAN", "starting_structure": "a calculated one from the Open Quantum Materials Database"}, "ground_state": {"method": "r²SCAN", "program": "dft", "energy_above_hull_meV_per_atom": 0, "band_gap_eV": 1.96, "magnetic_order": "antiferromagnetic"}, "notes_on_the_results": {"notes": ["At their nearest, the two edges' k-points lie 0.17 Å⁻¹ apart.", "The remaining notes are on the crystal's structure and ground state.", "The crystal's relaxation began in space group P2_12_12_1 with 32 atoms in the primitive cell, and ended within 0.03 Å of the higher symmetry of space group P4_12_12.", "Only estimates put some other structures of this formula higher, so one may still be lower. They rest on stored DFT results in the DFT code's r²SCAN+rVV10, shifted by a fit to the scale of the DFT code's r²SCAN. Only the shift depends on structures that a learned potential relaxed."]}, "run_times": {"this_property": ["HSE06 single point with band energies (32 atoms, 8 k-points, bands at 6 k-points, spin-polarised): 2.0 min on 32 vCPUs (AMD EPYC)."]}}